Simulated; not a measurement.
{"formula": "Mg2Mn3VS8", "space_group": "C2/m", "property": "magnetic ground state among collinear orders", "method": {"name": "r²SCAN", "program": "dft", "known_error": "On insulators without a U in our tests, it told rightly whether a magnet has a net moment or is an antiferromagnet in 124 of 135, missed measured ordered moments by 0.4 μB on average, and gave an order to 9 of 22 that really have none. Its competing phases and elements may have used any of our builds. Put on one zero, their energies agreed within 0.13 meV per atom in nine of ten, but about one magnetic run in fifty ended in another state."}, "notes": ["The moments are spins alone, and a site's is that within a sphere whose radius is about 0.4 of its atom's shortest bond.", "A label such as Mn2 counts that element's sites, in the structure's order."], "caution": "Some of these results are doubtful; see the notes after them.", "values": {"magnetic_order": "ferrimagnetic", "kind_of_order_is_decided_in_this_method": true, "net_moment_μB_per_formula_unit": 6.0, "magnetisation_T": 0.26, "site_moments_μB": {"Mn2": 3.73, "Mn1": -3.6, "V": 1.64, "S2": -0.1, "S1": -0.06, "S3": 0.04}, "list_of_orders": [{"order": "parallel spins", "energy_meV_per_magnetic_atom": 0}, {"order": "the ground state's order (spins opposed in 2/3 of the Mn–Mn pairs at 3.63 Å and 1/3 of the Mn–V pairs at 3.64 Å)", "energy_meV_per_magnetic_atom": 34}, {"order": "spins opposed in 1/3 of the Mn–Mn pairs at 3.63 Å and 1/6 of the Mn–V pairs at 3.64 Å", "energy_meV_per_magnetic_atom": 47}, {"order": "Mn opposed to V (spins opposed in none of the Mn–Mn pairs at 3.63 Å and all of the Mn–V pairs at 3.64 Å)", "energy_meV_per_magnetic_atom": 93}]}, "structure": {"cell": {"a": 13.082, "b": 7.029, "c": 6.986, "beta": 122.07}, "sites": [["Mg", "4i", 0.3711, 0, 0.1139], ["Mn", "2a", 0, 0, 0], ["Mn", "4f", 0.25, 0.25, 0.5], ["V", "2c", 0, 0, 0.5], ["S", "4i", 0.2237, 0, 0.7061], ["S", "4i", 0.2413, 0, 0.2664], ["S", "8j", 0.0093, 0.2322, 0.253]], "relaxed_in": "r²SCAN", "starting_structure": "a calculated one from the Materials Project"}, "ground_state": {"method": "r²SCAN", "program": "dft", "energy_above_hull_meV_per_atom": 54}, "notes_on_the_results": {"notes": ["By their coarse meshes of k-points, the list's energies can be several meV off.", "The crystal's relaxation began in space group R-3m with 14 atoms in the primitive cell, and didn't keep that symmetry.", "Spins are opposed in all of the Mn1–V pairs at 3.49 Å and in none of the Mn2–Mn2 pairs at 3.51 Å.", "This is the lowest state found from nine collinear starts. The list's distances and energies, per Mn or V atom, are from rougher runs with fewer k-points, on the structure relaxed from parallel spins. With the two compared states relaxed and with the full k-points, this state lies 16.5 meV per Mn or V atom below parallel spins. The list leaves out further states, from +54 up.", "This order ends lower than in the list, after a relaxation that strains the crystal by up to 7.6% and shifts atoms by up to 0.14 Å.", "Calculated moments can open a gap as narrow as this crystal's in one that is really a metal, as r²SCAN's do in TaSe₂, though a real gap may also be wider."]}}